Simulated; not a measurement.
{"material": "Ru(0001) on YPO₄(100) (zircon structure)", "family": "metal films on oxides and halides", "design": {"metal": "Ru(0001)", "substrate": "YPO4(100)"}, "interface": "Ru(0001) on YPO₄(100) (zircon structure)", "metal_structure": "hcp", "model": "A clean film on a clean face, at 0 K. It is strained to a common cell with at least six of its atoms to a layer, and never to a smaller one or a multiple of that, even where the two lattices match, so it usually meets the face at many different sites. The work of adhesion is the work to part them, or twice the metal's surface energy if that is less. The contact angle follows from it by the Young–Dupré equation.", "method": "r²SCAN+rVV10 with PAW at 450 eV, in the DFT code. The learned potential PET-MAD searched for the face's reconstruction and the film's placing, and DFT relaxed the lowest that it found, with the ceramic's lower half held and the film's outer layers rigid. There is no dipole correction. Each material's crystal and surface energy, and an insulator's band edges, were calculated once beforehand, and aren't among this design's timed runs.", "check_against_measurements": {"summary": "The work of adhesion was compared with published wetting, mostly read at second hand (Harding 1970, Ogino 1973, Li 1992, Gladkikh 2015, and others). Nearly all is of liquid drops, whose works were divided by 0.78, the median ratio of the liquids' measured tensions to the calculated surface energies. On 46 pairs, changes were 0.73 J/m² off, against 0.84 for predicting none, but changes of substrate alone were no better than predicting none, and Fe, Co and Ni on silica came out about 1 J/m² too low. So the least change is supported only for a change of metal. A single contact angle, fitted to all pairs, does better, at 0.60. Pairs that reacted in the laboratory were left out, though some are allowed here, such as Ti on MgO. The angle was not scored, and the height and the barrier are unchecked. Three pairs that were found later, on Y₂O₃ and BaTiO₃, were missed by 0.4 to 0.6 J/m², and leave those figures nearly as they are. Only 16 of the listed crystals were compared, so the rest are unchecked, as are films of Sb, Bi and compounds.", "properties": {"work of adhesion": {"bar": "missed, with an error in a change of 0.73 J/m² where at most 0.45 was allowed, and 73% of signs right where 80% were needed", "least_change_taken_as_resolved": "0.8 J/m²"}}, "failed": {"a work of adhesion's change between two substrates": "an error in a change of 0.68 J/m², against a bar of 0.45 and 0.60 for predicting no change"}}, "known_limit": "The work to part is the strained film's, while the metal's surface energy is the unstrained one. The contact angle, the cap on the work of adhesion and any interface energy therefore mix the two, and may be biased where the strain changes the film's area by over 5%, as it does in this cell. The size of that bias wasn't calculated.", "work_of_adhesion_J_per_m2": 1.01, "work_to_part_J_per_m2": 1.01, "work_to_part_before_sides_relax_J_per_m2": 1.23, "work_to_part_by_PET_MAD_J_per_m2": 0.48, "given_back_as_sides_relax_J_per_m2": {"film": 0.03, "ceramic": 0.2}, "contact_angle_degrees": 134, "metal_surface_energy_J_per_m2": 3.24, "ceramic_surface_energy_mean_of_both_faces_J_per_m2": 0.93, "first_layer_above_highest_ceramic_atom_angstrom": 2.14, "first_layer_to_nearest_ceramic_atom": {"Ru–O": {"least_angstrom": 2.17, "mean_angstrom": 2.92, "film_atoms": 14, "film_atoms_near_the_least": 4, "near_means_within_angstrom": 0.35}, "Ru–P": {"least_angstrom": 3.38, "mean_angstrom": 3.82, "film_atoms": 14, "film_atoms_near_the_least": 6, "near_means_within_angstrom": 0.35}, "Ru–Y": {"least_angstrom": 3.37, "mean_angstrom": 3.75, "film_atoms": 14, "film_atoms_near_the_least": 4, "near_means_within_angstrom": 0.35}}, "in_the_top_angstrom_of_a_cell_of_the_bare_face": "2 O", "area_angstrom2": 82.8, "film_principal_strains": [-0.0255, -0.0358], "angle_as_laid_between_film_shortest_in_plane_bond_and_face_shortest_repeat_degrees": 10.8, "k_mesh": [4, 2, 1], "electron_barrier_with_HSE06_edges_eV": 3.88, "ceramic_HSE06_gap_on_its_mesh_eV": 7.91, "barrier_range_over_the_middle_atoms_eV": 0.12, "barrier_definition": "The bulk's HSE06 conduction edge, lined up on the electrostatic potential at the slab's middle atoms, less the slab's r²SCAN+rVV10 Fermi level. The range is the span of those atoms' line-ups. That span is between single sites of a thin, relaxed slab, and isn't the mean's error. In 173 test designs the innermost atoms alone moved the mean by at most about 0.25 eV.", "bulk_HSE06_and_r2SCAN_edges_seconds_on_16_CPUs": 46, "crystals": ["YPO₄ is indexed in I41/amd, with a = 6.876 Å, c = 6.019 Å, as DFT relaxed it. It started from the Crystallography Open Database's entry 1530427, which PET-MAD relaxed first."], "structure_relaxed_by_PET_MAD": {"cell_angstrom": [[0.0, 6.876, 0.0], [-12.038, 0.0, 0.0], [0.0, 0.0, 28.843]], "elements": ["O", "O", "O", "O", "P", "P", "O", "O", "O", "O", "O", "O", "Y", "Y", "Y", "Y", "P", "P", "O", "O", "O", "O", "O", "O", "O", "O", "O", "O", "P", "P", "O", "O", "O", "O", "O", "O", "Y", "Y", "Y", "Y", "P", "P", "O", "O", "O", "O", "O", "O", "O", "O", "O", "O", "P", "P", "O", "O", "O", "O", "O", "O", "Y", "Y", "Y", "Y", "P", "P", "O", "O", "O", "O", "O", "O", "Ru", "Ru", "Ru", "Ru", "Ru", "Ru", "Ru", "Ru", "Ru", "Ru", "Ru", "Ru", "Ru", "Ru", "Ru", "Ru", "Ru", "Ru", "Ru", "Ru", "Ru", "Ru", "Ru", "Ru", "Ru", "Ru", "Ru", "Ru", "Ru", "Ru", "Ru", "Ru", "Ru", "Ru", "Ru", "Ru", "Ru", "Ru", "Ru", "Ru", "Ru", "Ru", "Ru", "Ru", "Ru", "Ru", "Ru", "Ru", "Ru", "Ru", "Ru", "Ru", "Ru", "Ru", "Ru", "Ru"], "positions_angstrom": [[-2.498, 3.437, 5.5], [-8.517, 3.437, 5.5], [-2.018, 6.876, 5.5], [-8.037, 6.876, 5.5], [-1.488, 3.439, 6.621], [-7.507, 3.439, 6.621], [-4.031, 1.187, 6.608], [-10.05, 1.187, 6.608], [-0.482, 2.251, 6.607], [-6.501, 2.251, 6.607], [-0.484, 4.627, 6.606], [-6.502, 4.627, 6.606], [-4.421, 3.438, 6.745], [-10.44, 3.438, 6.745], [-6.113, 0.0, 6.743], [-0.094, 0.0, 6.743], [-3.027, 6.876, 6.622], [-9.046, 6.876, 6.622], [-4.032, 5.688, 6.609], [-10.051, 5.688, 6.609], [-2.133, 0.0, 7.91], [-8.152, 0.0, 7.91], [-2.38, 3.438, 7.911], [-8.399, 3.438, 7.911], [-5.48, 6.876, 8.936], [-11.499, 6.876, 8.936], [-5.053, 3.439, 8.935], [-11.072, 3.439, 8.935], [-4.514, 0.0, 10.14], [-10.533, 0.0, 10.14], [-0.959, 4.644, 10.14], [-6.978, 4.644, 10.14], [-3.556, 5.671, 10.14], [-9.574, 5.671, 10.14], [-3.556, 1.206, 10.14], [-9.574, 1.206, 10.14], [-1.505, 0.0, 10.14], [-7.524, 0.0, 10.14], [-3.009, 3.438, 10.14], [-9.028, 3.438, 10.14], [-6.019, 3.438, 10.14], [0.0, 3.438, 10.14], [-0.959, 2.233, 10.14], [-6.978, 2.233, 10.14], [-5.059, 3.43, 11.36], [-11.087, 3.444, 11.369], [-5.466, 6.872, 11.368], [-11.492, 6.885, 11.36], [-2.431, 3.447, 12.38], [-8.473, 3.421, 12.392], [-2.079, 6.881, 12.378], [-8.078, 6.904, 12.39], [-1.475, 3.411, 13.582], [-7.469, 3.48, 13.552], [-4.036, 1.209, 13.562], [-10.009, 1.194, 13.607], [-0.474, 2.242, 13.566], [-6.538, 2.254, 13.607], [-0.548, 4.637, 13.655], [-6.486, 4.66, 13.479], [-4.474, 3.452, 13.602], [-10.493, 3.436, 13.641], [-6.056, 6.888, 13.636], [-0.036, 6.876, 13.598], [-3.035, 6.916, 13.58], [-9.079, 6.844, 13.551], [-3.963, 5.69, 13.648], [-10.064, 5.665, 13.479], [-2.039, 0.143, 14.742], [-8.153, -0.144, 14.769], [-2.471, 3.307, 14.744], [-8.391, 3.592, 14.773], [-13.849, 7.338, 16.871], [-12.95, 4.907, 16.946], [-12.082, 9.333, 16.909], [-16.458, 7.858, 16.912], [-15.584, 5.4, 16.943], [-14.688, 9.844, 16.876], [-18.971, 8.341, 16.951], [-18.106, 5.888, 16.933], [-17.287, 10.313, 16.923], [-21.594, 8.836, 16.951], [-20.702, 6.403, 16.879], [-19.874, 3.901, 16.878], [-23.29, 6.87, 16.922], [-22.47, 4.428, 16.935], [-14.978, 8.346, 18.988], [-14.127, 5.897, 19.024], [-13.278, 10.298, 19.019], [-17.567, 8.828, 19.033], [-16.71, 6.373, 19.033], [-15.846, 3.912, 19.012], [-20.147, 9.336, 19.038], [-19.296, 6.862, 19.025], [-18.439, 4.404, 19.03], [-22.733, 9.81, 19.03], [-21.863, 7.352, 19.024], [-20.996, 4.909, 19.004], [-12.419, 7.846, 19.007], [-23.588, 5.393, 19.04], [-13.839, 7.362, 21.216], [-12.979, 4.907, 21.216], [-12.119, 9.327, 21.216], [-16.418, 7.854, 21.216], [-15.558, 5.398, 21.216], [-14.699, 9.818, 21.216], [-18.998, 8.345, 21.216], [-18.138, 5.889, 21.216], [-17.278, 10.31, 21.216], [-21.577, 8.836, 21.216], [-20.718, 6.38, 21.216], [-19.858, 3.924, 21.216], [-23.297, 6.871, 21.216], [-22.437, 4.416, 21.216], [-14.985, 8.345, 23.343], [-14.125, 5.889, 23.343], [-13.266, 10.31, 23.343], [-17.565, 8.836, 23.343], [-16.705, 6.38, 23.343], [-15.845, 3.924, 23.343], [-20.144, 9.327, 23.343], [-19.284, 6.871, 23.343], [-18.425, 4.415, 23.343], [-22.724, 9.818, 23.343], [-21.864, 7.362, 23.343], [-21.004, 4.907, 23.343], [-12.406, 7.854, 23.343], [-23.584, 5.398, 23.343]]}, "structure_relaxed_by_DFT": {"cell_angstrom": [[0.0, 6.876, 0.0], [-12.038, 0.0, 0.0], [0.0, 0.0, 28.843]], "elements": ["O", "O", "O", "O", "P", "P", "O", "O", "O", "O", "O", "O", "Y", "Y", "Y", "Y", "P", "P", "O", "O", "O", "O", "O", "O", "O", "O", "O", "O", "P", "P", "O", "O", "O", "O", "O", "O", "Y", "Y", "Y", "Y", "P", "P", "O", "O", "O", "O", "O", "O", "O", "O", "O", "O", "P", "P", "O", "O", "O", "O", "O", "O", "Y", "Y", "Y", "Y", "P", "P", "O", "O", "O", "O", "O", "O", "Ru", "Ru", "Ru", "Ru", "Ru", "Ru", "Ru", "Ru", "Ru", "Ru", "Ru", "Ru", "Ru", "Ru", "Ru", "Ru", "Ru", "Ru", "Ru", "Ru", "Ru", "Ru", "Ru", "Ru", "Ru", "Ru", "Ru", "Ru", "Ru", "Ru", "Ru", "Ru", "Ru", "Ru", "Ru", "Ru", "Ru", "Ru", "Ru", "Ru", "Ru", "Ru", "Ru", "Ru", "Ru", "Ru", "Ru", "Ru", "Ru", "Ru", "Ru", "Ru", "Ru", "Ru", "Ru", "Ru"], "positions_angstrom": [[-2.498, 3.437, 5.5], [-8.517, 3.437, 5.5], [-2.018, 6.876, 5.5], [-8.037, 6.876, 5.5], [-1.488, 3.439, 6.621], [-7.507, 3.439, 6.621], [-4.031, 1.187, 6.608], [-10.05, 1.187, 6.608], [-0.482, 2.251, 6.607], [-6.501, 2.251, 6.607], [-0.484, 4.627, 6.606], [-6.502, 4.627, 6.606], [-4.421, 3.438, 6.745], [-10.44, 3.438, 6.745], [-6.113, 0.0, 6.743], [-0.094, 0.0, 6.743], [-3.027, 6.876, 6.622], [-9.046, 6.876, 6.622], [-4.032, 5.688, 6.609], [-10.051, 5.688, 6.609], [-2.133, 0.0, 7.91], [-8.152, 0.0, 7.91], [-2.38, 3.438, 7.911], [-8.399, 3.438, 7.911], [-5.48, 6.876, 8.936], [-11.499, 6.876, 8.936], [-5.053, 3.439, 8.935], [-11.072, 3.439, 8.935], [-4.514, 0.0, 10.14], [-10.533, 0.0, 10.14], [-0.959, 4.644, 10.14], [-6.978, 4.644, 10.14], [-3.556, 5.671, 10.14], [-9.574, 5.671, 10.14], [-3.556, 1.206, 10.14], [-9.574, 1.206, 10.14], [-1.505, 0.0, 10.14], [-7.524, 0.0, 10.14], [-3.009, 3.438, 10.14], [-9.028, 3.438, 10.14], [-6.019, 3.438, 10.14], [0.0, 3.438, 10.14], [-0.959, 2.233, 10.14], [-6.978, 2.233, 10.14], [-5.053, 3.43, 11.344], [-11.078, 3.444, 11.349], [-5.474, 6.872, 11.349], [-11.498, 6.885, 11.344], [-2.444, 3.434, 12.355], [-8.479, 3.424, 12.362], [-2.067, 6.883, 12.353], [-8.069, 6.893, 12.363], [-1.477, 3.413, 13.55], [-7.474, 3.466, 13.526], [-4.029, 1.202, 13.536], [-10.003, 1.201, 13.569], [-0.481, 2.24, 13.534], [-6.546, 2.239, 13.568], [-0.549, 4.639, 13.603], [-6.495, 4.648, 13.456], [-4.478, 3.438, 13.613], [-10.493, 3.443, 13.613], [-6.055, 6.874, 13.614], [-0.033, 6.879, 13.611], [-3.033, 6.906, 13.55], [-9.074, 6.851, 13.527], [-3.96, 5.679, 13.603], [-10.053, 5.668, 13.457], [-2.048, 0.112, 14.723], [-8.147, -0.116, 14.749], [-2.46, 3.334, 14.727], [-8.4, 3.56, 14.748], [-13.853, 7.336, 16.85], [-12.947, 4.899, 16.915], [-12.08, 9.323, 16.888], [-16.456, 7.869, 16.889], [-15.588, 5.398, 16.914], [-14.692, 9.836, 16.853], [-18.972, 8.336, 16.917], [-18.109, 5.886, 16.909], [-17.291, 10.318, 16.888], [-21.6, 8.835, 16.922], [-20.71, 6.394, 16.855], [-19.873, 3.898, 16.853], [-23.302, 6.87, 16.889], [-22.468, 4.431, 16.909], [-14.988, 8.341, 18.973], [-14.126, 5.882, 18.991], [-13.273, 10.298, 18.992], [-17.569, 8.826, 18.976], [-16.713, 6.372, 18.965], [-15.86, 3.914, 18.962], [-20.145, 9.32, 19.001], [-19.29, 6.862, 18.994], [-18.433, 4.402, 19.001], [-22.73, 9.811, 18.964], [-21.876, 7.352, 18.979], [-21.008, 4.904, 18.985], [-12.413, 7.843, 18.982], [-23.589, 5.39, 18.986], [-13.841, 7.363, 21.146], [-12.981, 4.907, 21.146], [-12.121, 9.328, 21.146], [-16.42, 7.854, 21.146], [-15.561, 5.398, 21.146], [-14.701, 9.819, 21.146], [-19.0, 8.345, 21.146], [-18.14, 5.89, 21.146], [-17.28, 10.31, 21.146], [-21.58, 8.837, 21.146], [-20.72, 6.381, 21.146], [-19.86, 3.925, 21.146], [-23.299, 6.872, 21.146], [-22.439, 4.416, 21.146], [-14.988, 8.345, 23.274], [-14.128, 5.89, 23.274], [-13.268, 10.31, 23.274], [-17.567, 8.836, 23.274], [-16.707, 6.381, 23.274], [-15.847, 3.925, 23.274], [-20.146, 9.328, 23.274], [-19.287, 6.872, 23.274], [-18.427, 4.416, 23.274], [-22.726, 9.819, 23.274], [-21.866, 7.363, 23.274], [-21.006, 4.907, 23.274], [-12.408, 7.854, 23.274], [-23.586, 5.398, 23.274]]}, "run_times": ["search of a film's placings with PET-MAD (128 atoms): 100 s on 16 vCPUs (AMD EPYC).", "r²SCAN+rVV10 relaxation of a slab, 5 runs (56 to 128 atoms): 36 to 578 s each on 16 vCPUs (AMD EPYC).", "r²SCAN+rVV10 levels of a slab (128 atoms): 110 s on 16 vCPUs (AMD EPYC)."]}